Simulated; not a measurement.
{"series": "Core levels after adsorption of O on the bare (100) faces of cubic nitrides and carbides", "what_changes": "the compound", "about": "These values are gathered from the members' own records, and the series may have further members that aren't given here. A pair of members is compared in the methods that have both. The methods disagree on it if two put it in opposite orders, each by more than any stated margin, and it's otherwise too close to tell if one is within that margin. Signs are counted likewise. A percentage is null where the mean size is within the margin. Agreement between methods doesn't show that they're right.", "quantities": [{"quantity": "O 1s binding energy from the Fermi level, in eV", "methods_and_checks": ["Plane-wave PAW DFT in VASP 6.6.1, as the difference of total energies with and without a core hole, corrected on a surface for the hole's periodic images. Each functional takes the same structure, which r²SCAN+rVV10 in our DFT code relaxed, mostly from a learned potential's proposal. Each element's binding energies are tied to one measured line, so the functionals' agreement on their size shows little, and it's their changes between members that test them. The runs have a frozen core, and on our test molecules r²SCAN's 2p shifts of Al, Si, P and S were on average 6 to 7% larger than all-electron PySCF's, by up to 0.6 eV, and some metals' were off by as large a share or more. A small shift whose initial- and final-state parts nearly cancel can be off by a larger one. A member with unlike atoms of an element gives the sort that its note names. Unless the quantity names an element, that atom can be of another element from one member to the next, as the one that binds comes first. Outside metals each face has its own zero, its vacuum level, so a change of binding energy between faces includes that of their potentials, and spectra wouldn't show it as it stands. Members can differ in their site and coverage, and their own records have the known errors."], "members": [{"member": "bare TiN(100)", "note": "1s of O, bonded to Ti of the surface; its sort is unchecked against measurements", "r²SCAN": 528.96, "RPBE": 528.99, "PBEsol": 529.09}, {"member": "bare cubic TaN(100), distorted", "note": "1s of O, bonded to 2 Ta of the surface; its own record has a doubt; its sort is unchecked against measurements. Here the slab is probably too thin or too distorted, so Ta's lines may be off by 0.8 eV, which can be most of a shift, and others are less sure.", "r²SCAN": 530.43, "RPBE": 530.42, "PBEsol": 530.55}], "agreement": {"margin": 0.1, "all methods": {"on_each_member's_sign": {"agree": 2, "disagree": 0}, "on_each_pair's_order": {"agree": 1, "disagree": 0}}, "RPBE against r²SCAN": {"on_each_member's_sign": {"agree": 2, "disagree": 0}, "on_each_pair's_order": {"agree": 1, "disagree": 0}, "mean_difference": 0.01, "mean_absolute_difference_as_percent_of_the_mean_size": 0.0, "mean_absolute_difference_in_changes_between_members_as_percent_of_their_mean_size": 2.7}, "PBEsol against r²SCAN": {"on_each_member's_sign": {"agree": 2, "disagree": 0}, "on_each_pair's_order": {"agree": 1, "disagree": 0}, "mean_difference": 0.125, "mean_absolute_difference_as_percent_of_the_mean_size": 0.0, "mean_absolute_difference_in_changes_between_members_as_percent_of_their_mean_size": 0.7}}}, {"quantity": "shift from the substrate's own line, of a surface atom that the species has changed, in eV", "methods_and_checks": ["Plane-wave PAW DFT in VASP 6.6.1, as the difference of total energies with and without a core hole, corrected on a surface for the hole's periodic images. Each functional takes the same structure, which r²SCAN+rVV10 in our DFT code relaxed, mostly from a learned potential's proposal. Each element's binding energies are tied to one measured line, so the functionals' agreement on their size shows little, and it's their changes between members that test them. The runs have a frozen core, and on our test molecules r²SCAN's 2p shifts of Al, Si, P and S were on average 6 to 7% larger than all-electron PySCF's, by up to 0.6 eV, and some metals' were off by as large a share or more. A small shift whose initial- and final-state parts nearly cancel can be off by a larger one. A member with unlike atoms of an element gives the sort that its note names. Unless the quantity names an element, that atom can be of another element from one member to the next, as the one that binds comes first. Outside metals each face has its own zero, its vacuum level, so a change of binding energy between faces includes that of their potentials, and spectra wouldn't show it as it stands. Members can differ in their site and coverage, and their own records have the known errors."], "members": [{"member": "bare TiN(100)", "note": "2p3/2 of surface Ti bonded to 5 N, and to O of the species; its sort is unchecked against measurements", "r²SCAN": 0.35, "RPBE": 0.27, "PBEsol": 0.22}, {"member": "bare cubic TaN(100), distorted", "note": "4f7/2 of surface Ta bonded to 3 N, and to O of the species; its own record has a doubt; its sort is unchecked against measurements. Here the slab is probably too thin or too distorted, so Ta's lines may be off by 0.8 eV, which can be most of a shift, and others are less sure.", "r²SCAN": 0.24, "RPBE": 0.13, "PBEsol": 0.11}], "agreement": {"margin": 0.1, "all methods": {"on_each_member's_sign": {"agree": 2, "disagree": 0}, "on_each_pair's_order": {"agree": 1, "disagree": 0}}, "RPBE against r²SCAN": {"on_each_member's_sign": {"agree": 2, "disagree": 0}, "on_each_pair's_order": {"agree": 1, "disagree": 0}, "mean_difference": -0.095, "mean_absolute_difference_as_percent_of_the_mean_size": 32.2, "mean_absolute_difference_in_changes_between_members_as_percent_of_their_mean_size": 27.3}, "PBEsol against r²SCAN": {"on_each_member's_sign": {"agree": 2, "disagree": 0}, "on_each_pair's_order": {"agree": 1, "disagree": 0}, "mean_difference": -0.13, "mean_absolute_difference_as_percent_of_the_mean_size": 44.1, "mean_absolute_difference_in_changes_between_members_as_percent_of_their_mean_size": 0.0}}}]}